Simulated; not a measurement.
{"formula": "CaScHfPt2", "space_group": "I-4m2", "property": "optical response and colour of a metal", "method": {"name": "r²SCAN", "program": "dft", "known_error": "In our tests on 21 metals, its reflectance near 633 nm missed the measured one by 4 percentage points in the median, but by 19 to 28 in copper, TiN and AuAl₂, and in an earlier test by 38 in VN."}, "notes": ["The spectrum is that of independent particles, without local fields or spin–orbit coupling. The free electrons' damping isn't calculated, but taken as 0.1 eV. The transitions between bands are smeared by 0.1 eV, and their lifetimes, which would smooth peaks and dips, are left out.", "A reflectance is a flat surface's at normal incidence, and the colour is that of its mirror reflection in daylight. They and ε are means over polarisations. The film is free-standing and has that mean ε, and the sunlight is AM1.5G. The sphere is far smaller than the wavelength, and a value for a range is a mean over photon energy. The dip is the lowest clear local minimum from 390 to 750 nm, and its place is only rough.", "The lowest plasmon is taken as the first energy at which ε₁ rises through zero with an ε₂ under 2, or under 5 if that zero is sharp. The strongest peak of energy loss can lie far higher. Over 8 eV ε₁ often grazes zero, so the plasmon can be many eV wide, and another zero could have counted. Its energy hasn't been tested against measurement."], "values": {"unscreened_plasma_energy_of_free_electrons_eV": 3.24, "least_unscreened_plasma_energy_over_polarisations_eV": 3.16, "polarisation_of_plasmon_and_onset": "none, as they are those of the mean ε", "lowest_plasmon_eV": 12.31, "interband_onset_eV": null, "reflectance_percent": {"450 nm": 38, "550 nm": 44, "633 nm": 43, "650 nm": 43}, "permittivity_at_633_nm": {"ε1": 1.9, "ε2": 12}, "dip_in_reflectance": {"wavelength_nm": 410, "reflectance_percent": 29}, "interband_ε2": {"0.5 eV": 60, "0.75 eV": 36, "1 eV": 21, "1.25 eV": 14, "1.5 eV": 15, "2 eV": 12, "3 eV": 5.8, "5 eV": 9.1}, "colour_CIELAB": {"L*": 72, "a*": -4, "b*": 7, "C*": 8}, "sunlight_absorbed_by_an_opaque_piece_percent": 51, "daylight_through_a_10_nm_film_percent": 35, "width_of_hyperbolic_range_eV": 0.0, "absorption_of_a_small_sphere_in_water_um2_per_um3": {"400 to 700 nm": 21, "700 to 1350 nm": 8.1}, "mean_interband_ε2_from_800_to_2500_nm": 26}, "structure": {"cell": {"a": 4.519, "c": 11.021}, "sites": [["Ca", "2a", 0, 0, 0], ["Sc", "2c", 0, 0.5, 0.25], ["Hf", "2d", 0, 0.5, 0.75], ["Pt", "4e", 0, 0, 0.3813]], "relaxed_in": "r²SCAN", "starting_structure": "a calculated one from the Alexandria database"}, "ground_state": {"method": "r²SCAN", "program": "dft", "energy_above_hull_meV_per_atom": 51, "magnetic_order": "none"}, "notes_on_the_results": {"notes": ["The free electrons' plasma energy is 3.24 eV (3.2 across c and 3.4 along c). The mean ε₁ first rises through zero at 1.40 eV, but with an ε₂ of 15 that is too damped to count as a plasmon. The lowest zero that is sharp, or has little loss, is the plasmon at 12.31 eV. By axis, the lowest plasmons are: none under 8 eV (a zero at 1.20 eV is too damped) across c and 5.89 eV (a zero at 1.91 eV is too damped) along c.", "Up to 8 eV, the mean ε₂ of the transitions between bands has a local peak of 9.4 at 4.8 eV. It is already over 1 at 0.3 eV, the lowest energy that is looked at, so no onset is given. A clear window, in which it stays under 1 just above the plasmon, is looked for only where the plasmon lies under 5 eV.", "Between 0.5 and 5 eV, a small sphere of it in water absorbs with its most prominent peak at 2.84 eV, where its cross-section for each volume is 30 μm² per μm³ and ε is −3.1 + 8.2i for the polarisation that absorbs most. By 5 eV that cross-section has risen further, to 45. The sphere's plasmon needs ε₁ near −3.5 and a small ε₂.", "From 3.27 eV to 4.42 eV, ε₁ is negative for one polarisation and positive for another, and that is the widest of several such stretches. But to count as hyperbolic it has to be larger in size than ε₂ in both, and no such range is 0.05 eV wide. Within that stretch it comes nearest at 3.84 eV, where ε is 5.2 + 6.7i across c and −2.5 + 7.3i along c."]}, "run_times": {"this_property": ["r²SCAN single point with independent-particle optics (5 atoms, 512 k-points, 100 bands, k·p interpolation between the k-points): 85 s on 4 vCPUs (AMD EPYC)."]}}